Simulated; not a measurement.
{"formula": "YScH2Br4", "space_group": "P-6m2", "property": "refractive index and optical absorption", "method": {"name": "r²SCAN+rVV10 by independent particles, moved to HSE06's gap, without excitons, local fields, phonons or spin–orbit coupling", "program": "dft", "known_error": "In our tests on 54 crystals with direct gaps over 1.2 eV, it missed the refractive index measured below the gap by 3% on average, while Abbe numbers were about a quarter too high, and absorption near the edge was often only half the measured."}, "notes": ["Local fields would lower the index and the absorption most for light polarised perpendicular to its layers. In our tests on four layered semiconductors, that index less the one within the layers was 0.2 to 0.6 too high, so a large birefringence may be half the real one, and a small one many times too small or of the wrong sign.", "The onsets share the error of HSE06's gap. In our tests on 150 semiconductors to which it gave 1 to 4 eV, HSE06 missed the measured gap by 0.3 eV on average, and was up to about 1 eV too narrow in ionic ones.", "The remaining notes are on the crystal's structure and ground state.", "The gap of a halide in r²SCAN+rVV10 is typically 25 to 35% too narrow, by our tests."], "values": {"refractive_index_at_long_wavelengths": 2.16, "electronic_permittivity": 4.68, "refractive_index_at_589_nm": 2.25, "refractive_index_at_589_nm_by_polarisation": {"across c": 2.29, "along c": 2.16}, "birefringence_at_long_wavelengths": 0.105, "birefringence_at_589_nm": 0.139, "abbe_number": 18, "onset_of_direct_absorption_at_1_per_μm_eV": 3.76, "onset_above_band_gap_eV": 0.0, "onset_of_direct_absorption_at_10_per_μm_eV": 3.78, "direct_absorption_at_589_nm_per_μm": 0, "efficiency_of_an_ideal_solar_cell_0.5_μm_thick_by_direct_absorption_percent": 0.4}, "structure": {"cell": {"a": 3.706, "c": 13.917}, "sites": [["Y", "1a", 0, 0, 0], ["Sc", "1b", 0, 0, 0.5], ["H", "1c", "1/3", "2/3", 0], ["H", "1f", "2/3", "1/3", 0.5], ["Br", "2h", "1/3", "2/3", 0.3703], ["Br", "2i", "2/3", "1/3", 0.1397]], "relaxed_in": "r²SCAN+rVV10", "starting_structure": "a calculated one from the Open Quantum Materials Database"}, "ground_state": {"method": "r²SCAN+rVV10", "program": "dft", "energy_above_hull_meV_per_atom": 17, "magnetic_order": "none"}, "notes_on_the_results": {"notes": ["Every transition is moved up by 0.71 eV, which makes the least direct gap 3.76 eV, as in HSE06. That is also its band gap.", "The transition across r²SCAN+rVV10's least direct gap, at Γ, is allowed: its Kane energy 2|p|²/m is 2.67 eV, as a mean over polarisations (4.0 across c and 0.00 along c). That is summed over the 2 transitions within about 0.03 eV of the lowest.", "Some polarisation reaches 1 per μm at 3.76 eV, and at 4.35 eV all of them do, a spread of 0.59 eV. By axis, it is first reached at 3.76 eV across c and 4.35 eV along c.", "Up to 11 eV, the mean ε₂, smoothed by 0.1 eV, has peaks of 2.2 at 3.9 eV, 6.1 at 6.6 eV, 6.0 at 7.5 eV and 4.5 at 8.6 eV."]}, "run_times": {"this_property": ["HSE06 single point with band energies (8 atoms, 50 k-points, bands at 3 k-points): 12 s on 16 vCPUs (Intel Xeon).", "r²SCAN+rVV10 single point with independent-particle optics (8 atoms, 128 k-points, 69 bands, k·p interpolation between the k-points): 27 s on 4 vCPUs (AMD EPYC).", "r²SCAN+rVV10 single point with independent-particle optics (8 atoms, 128 k-points, 1 k-point for the optics, 26 empty bands): 14 s on 4 vCPUs (AMD EPYC).", "Together these used 5.9 vCPU-minutes."]}}